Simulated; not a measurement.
{"formula": "Y2ZrN3", "space_group": "P-3m1", "property": "relaxed structure and formation energy", "method": {"name": "r²SCAN", "program": "dft", "known_error": "On compounds other than oxides and halides in our tests, it missed measured formation enthalpies by 0.06 eV per atom and volumes by 1.6% on average. Its competing phases and elements may have used any of our builds. Put on one zero, their energies agreed within 0.13 meV per atom in nine of ten, but about one magnetic run in fifty ended in another state."}, "notes": ["A learned potential took the relaxation's first steps, and DFT finished it. No distortion of lower symmetry was looked for, except any that an order of spins or orbitals brings, so the crystal may be unstable against one.", "The hull is built from a list of measured and predicted phases of these elements, in the same method. Most of those were relaxed by a learned potential and then loosely by DFT, which in a few left the potential's cell as it was.", "In our tests the cohesive energies of 22 transition metals missed by 0.4 eV per atom on average, and a compound carries its elements' errors in proportion.", "The states at the Fermi level are averaged over about 0.1 eV.", "A label such as N1 counts that element's sites, in the structure's order.", "The formation energy is relative to hcp Y (ferromagnetic in r²SCAN, unlike the real metal; the moments lower that metal by about 40 meV per Y atom), ω-Zr (lower in r²SCAN than its usual form) and N₂ molecules.", "Our list of phases has no other structure of this formula, so none was compared."], "structure": {"cell": {"a": 3.366, "c": 8.322}, "sites": [["Y", "2d", "1/3", "2/3", 0.3306], ["Zr", "1a", 0, 0, 0], ["N", "1b", 0, 0, 0.5], ["N", "2d", "1/3", "2/3", 0.8487]], "relaxed_in": "r²SCAN", "before_relaxation": {"source": "a calculated one from the Open Quantum Materials Database", "space_group": "P-3m1", "cell": {"a": 3.371, "c": 8.328}, "sites": [["Y", "2d", "1/3", "2/3", 0.3307], ["Zr", "1a", 0, 0, 0], ["N", "1b", 0, 0, 0.5], ["N", "2d", "1/3", "2/3", 0.8473]]}}, "values": {"formation_energy_eV_per_atom": -1.969, "energy_above_hull_meV_per_atom": 6, "cohesive_energy_eV_per_atom": 6.69, "band_gap_eV": 0.0, "states_at_fermi_level_per_eV_per_atom": 0.18, "unenhanced_sommerfeld_coefficient_mJ_per_K2_per_mol_of_atoms": 0.42, "density_g_per_cm3": 6.33, "volume_Å3_per_atom": 13.61, "magnetic_order": "none", "dimensions_of_bonding": 3, "is_polar": false, "nearest_neighbours_Å": {"Zr–N": 2.32, "Y–N": 2.4}, "neighbours": {"Y": "6 N (3 at 2.40 and 3 at 2.45 Å), 9 Y (6 at 3.37 and 3 at 3.42 Å) and 3 Zr at 3.37 Å [YN₆ octahedron]", "Zr": "6 N at 2.32 Å, 6 Zr at 3.37 Å and 6 Y at 3.37 Å [ZrN₆ octahedron, angles 87 to 93°]", "N1": "6 Y at 2.40 Å", "N2": "3 Zr at 2.32 Å and 3 Y at 2.45 Å"}, "lowest_mixture_of_other_formulas": [{"formula": "YZrN2", "space_group": "R-3m", "share_of_atoms": 0.5, "formation_energy_eV_per_atom": -1.974, "structure_is_from": "Alexandria"}, {"formula": "Y5ZrN6", "space_group": "C2/m", "share_of_atoms": 0.5, "formation_energy_eV_per_atom": -1.976, "structure_is_from": "Alexandria"}], "energy_above_that_mixture_meV_per_atom": 6}, "notes_on_the_results": {"notes": ["Through its 6 N, Y shares edges with 9 Y and 3 Zr, and corners with 3 Y (Y–N–Y 180°) and 3 Zr. Through its 6 N, Zr shares edges with 6 Y and 6 Zr, and corners with 6 Y.", "The relaxed crystal is itself among the listed phases, one from OQMD.", "No lower state came from starting with parallel spins."]}, "run_times": {"relaxation_and_ground_state": ["The learned potential PET-MAD, first guess at the structure, which DFT may not use (6 atoms): 11 s on 4 vCPUs (Intel Xeon).", "r²SCAN single point, 5 runs (6 atoms): from 8 s (144 k-points, spin-polarised) to 13 s (1,125 k-points) on 4 vCPUs (AMD EPYC), summing to 49 s.", "r²SCAN relaxation (6 atoms, 605 k-points, 5 steps): 15 s on 4 vCPUs (AMD EPYC).", "r²SCAN single point with band energies (6 atoms, 576 k-points, bands at 299 k-points): 14 s on 4 vCPUs (AMD EPYC).", "Together these used 5.9 vCPU-minutes."]}}